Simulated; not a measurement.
{"formula": "La3Pt3Al8", "space_group": "C2/m", "property": "plasma frequency and Fermi velocity", "method": {"name": "r²SCAN", "program": "The DFT code and BoltzTraP2 26.3.1", "known_error": "In our tests on 28 metals, its plasma frequencies missed the measured ones by 13% in the median and were mostly too high, most of all in the magnets Fe and FeSn, at 1.7 and 2.6 times the measured."}, "notes": ["BoltzTraP2 interpolated the bands from 1566 irreducible k-points. The sums over the Fermi surface are at 300 K, without spin–orbit coupling. The plasma frequency is Drude's, unscreened. All electrons are taken to have one mean free path λ, which isn't calculated. Correlations that make electrons heavier are left out."], "values": {"plasma_frequency_eV": 2.76, "rms_fermi_velocity_1e5_m_per_s": 3.62, "resistivity_times_mean_free_path_1e-16_ohm_m2": 26.1, "lowest_plasma_frequency_eV": 2.22, "highest_plasma_frequency_eV": 3.25, "resistivity_times_mean_free_path_along_best_axis_1e-16_ohm_m2": 17.7, "resistivity_times_mean_free_path_along_worst_axis_1e-16_ohm_m2": 43.7}, "structure": {"cell": {"a": 16.174, "b": 4.522, "c": 9.097, "beta": 123.71}, "sites": [["La", "2a", 0, 0, 0], ["La", "4i", 0.2855, 0, 0.302], ["Pt", "2c", 0, 0, 0.5], ["Pt", "4i", 0.3504, 0, 0.9996], ["Al", "4i", 0.1303, 0, 0.4229], ["Al", "4i", 0.1545, 0, 0.8692], ["Al", "4i", 0.3489, 0, 0.7165], ["Al", "4i", 0.4913, 0, 0.324]], "relaxed_in": "r²SCAN", "starting_structure": "a calculated one from the Alexandria database"}, "ground_state": {"method": "r²SCAN", "program": "dft", "energy_above_hull_meV_per_atom": 90, "magnetic_order": "none"}, "notes_on_the_results": {"notes": ["The plasma frequency is 3.25 eV along b, 2.72 at 3° from the normal to the bc plane and 2.22 at 3° from c, with a root mean square of 2.76. On their own k-mesh, these sums have 0.44 states per eV and atom at the Fermi level.", "The resistivity times λ is 17.7 × 10⁻¹⁶ Ω m² along b, 28.1 at 3° from the normal to the bc plane and 43.7 at 3° from c, with a harmonic mean of 26.1."]}, "run_times": {"this_property": ["r²SCAN single point with band energies, 8 runs (14 atoms, 144 k-points): from 13 s (bands at 72 k-points) to 37 s (bands at 783 k-points) on 16 vCPUs (AMD EPYC), summing to 3.3 min.", "BoltzTraP2, band interpolation and Boltzmann transport, 4 runs (14 atoms, 6 bands): from 4 s (72 irreducible k-points) to 16 s (1,566 irreducible k-points) on 4 vCPUs (AMD EPYC), summing to 30 s.", "Together these used 55 vCPU-minutes."]}}